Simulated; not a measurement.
{"formula": "Ca2AgZn2", "space_group": "C2/c", "property": "optical response and colour of a metal", "method": {"name": "r²SCAN", "program": "dft", "known_error": "In our tests on 21 metals, its reflectance near 633 nm missed the measured one by 4 percentage points in the median, but by 19 to 28 in copper, TiN and AuAl₂, and in an earlier test by 38 in VN."}, "notes": ["The spectrum is that of independent particles, without local fields or spin–orbit coupling. The free electrons' damping isn't calculated, but taken as 0.1 eV. The transitions between bands are smeared by 0.1 eV, and their lifetimes, which would smooth peaks and dips, are left out.", "A reflectance is a flat surface's at normal incidence, and the colour is that of its mirror reflection in daylight. They and ε are means over polarisations. The film is free-standing and has that mean ε, and the sunlight is AM1.5G. The sphere is far smaller than the wavelength, and a value for a range is a mean over photon energy.", "r²SCAN puts the filled d bands of Ag too high, so any transitions from them begin too low, in a true metal by some tenths of an eV.", "The lowest plasmon is taken as the first energy at which ε₁ rises through zero with an ε₂ under 2, or under 5 if that zero is sharp. The strongest peak of energy loss can lie far higher. Over 8 eV ε₁ often grazes zero, so the plasmon can be many eV wide, and another zero could have counted. Its energy hasn't been tested against measurement."], "structure": {"cell": {"a": 9.848, "b": 5.841, "c": 8.211, "beta": 102.74}, "sites": [["Ca", "8f", 0.1489, 0.1331, 0.15], ["Ag", "4e", 0, 0.6372, 0.25], ["Zn", "8f", 0.1352, 0.3644, 0.5014]], "relaxed_in": "r²SCAN", "starting_structure": "a calculated one from the Alexandria database"}, "values": {"unscreened_plasma_energy_of_free_electrons_eV": 4.22, "least_unscreened_plasma_energy_over_polarisations_eV": 3.85, "polarisation_of_plasmon_and_onset": "in the direction in which the crystal conducts best", "lowest_plasmon_eV": 9.99, "interband_onset_eV": null, "reflectance_percent": {"450 nm": 69, "550 nm": 75, "633 nm": 76, "650 nm": 77}, "permittivity_at_633_nm": {"ε1": -14, "ε2": 9.6}, "interband_ε2": {"0.5 eV": 102, "0.75 eV": 50, "1 eV": 34, "1.25 eV": 27, "1.5 eV": 17, "2 eV": 8.9, "3 eV": 3.5, "5 eV": 3.6}, "plasmonic_quality_−ε1/ε2_at_633_nm": 1.5, "colour_CIELAB": {"L*": 89, "a*": -1, "b*": 4, "C*": 4}, "sunlight_absorbed_by_an_opaque_piece_percent": 24, "daylight_through_a_10_nm_film_percent": 41, "width_of_hyperbolic_range_eV": 0.0, "absorption_of_a_small_sphere_in_water_um2_per_um3": {"400 to 700 nm": 31, "700 to 1350 nm": 3.7}, "mean_interband_ε2_from_800_to_2500_nm": 40}, "ground_state": {"method": "r²SCAN", "program": "dft", "energy_above_hull_meV_per_atom": 45, "magnetic_order": "none"}, "notes_on_the_results": {"notes": ["The free electrons' plasma energy is 4.22 eV (4.6 at 18° from a, 4.2 at 31° from c and 3.8 along b). The plasmon is given for light polarised in the direction in which the crystal conducts best. That polarisation's ε₁ first rises through zero at 4.53 eV, but with an ε₂ of 2.1 that is too damped to count as a plasmon. With such a loss a zero counts only if its width is under a fifth of its energy, and this one's width is 2.25 eV. The lowest zero that is sharp, or has little loss, is the plasmon at 9.99 eV.", "Up to 8 eV, the mean ε₂ of the transitions between bands has a local peak of 4.4 at 6.0 eV. For light polarised in the direction in which the crystal conducts best, the ε₂ of the transitions between bands is already over 1 at 0.3 eV, the lowest energy that is looked at, so no onset is given. A clear window, in which it stays under 1 just above the plasmon, is looked for only where the plasmon lies under 5 eV.", "At 633 nm, by axis, ε is −19 + 9.3i at 20° from a, −13 + 8.0i at 33° from c and −11 + 12i along b. Depending on the polarisation, the reflectance runs from 69 to 82%, a contrast of 13 points.", "Between 0.5 and 5 eV, a small sphere of it in water absorbs with its most prominent peak at 3.61 eV, where its cross-section for each volume is 134 μm² per μm³ and ε is −3.4 + 1.8i for the polarisation that absorbs most. The sphere's plasmon needs ε₁ near −3.5 and a small ε₂.", "From 5.31 eV to 6.07 eV, ε₁ is negative for one polarisation and positive for another, and that is the widest of several such stretches. But to count as hyperbolic it has to be larger in size than ε₂ in both, and no such range is 0.05 eV wide. Within that stretch it comes nearest at 5.60 eV, where ε is −0.75 + 4.3i at 22° from c and 0.44 + 3.9i at 34° from a."]}, "run_times": {"this_property": ["r²SCAN single point with independent-particle optics (10 atoms, 288 k-points, 150 bands, k·p interpolation between the k-points): 45 s on 16 vCPUs (AMD EPYC)."]}}